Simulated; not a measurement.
{"formula": "Rb4Ce3ScSe8", "space_group": "R-3m", "property": "orbital make-up of the electronic states", "method": {"name": "r²SCAN+rVV10, with Löwdin's projections of the states", "program": "our DFT code", "known_error": "In our tests on 61 crystals, our DFT code and VASP agreed within 0.05 eV on a centre and 1 point on a share nine times in ten, but another choice of orbitals often changes a share by 10 to 60% of itself, and typically moves a centre by 0.1 eV, or by 0.3 for an early metal's d and 0.7 for a metal's p."}, "notes": ["Our DFT code projects the states on free atoms' orbitals, made orthogonal by Löwdin's method, and our own script averages over energy, so counts and shares are approximate.", "A shell's centre is the mean energy of the middle 80% of its filled states, over all its element's atoms, and its marks are the means around their 10% and 90% points. Its count includes its share of the bonds, so a formally empty shell has one too.", "Energies are from the valence-band top, and states are counted down to −12 eV, or −17 for Rb 4p, Ce 5d, Sc 3d and Se 4p. A shell may have gaps between its marks, so its centre is a mean and needn't be a level. Weight in a distant band can pull a mark far out, and the centre too.", "The shares of the highest filled and the lowest empty state are means over any states that are degenerate with them. Those within 0.3 eV can differ, since a flatter band nearby can outweigh that state.", "The rest of the states lies in shells that aren't named, such as most elements' outer s, or in no orbital, as between the atoms. Most metals' empty p shells aren't projected on, so their neighbours' counts and shares take in part of that weight.", "The d shells of Ce and Sc are wide enough to take in part of the neighbours' states, so their weight in the filled states can be too high.", "These states are calculated without spin–orbit coupling, which would split Ce 4f, Rb 4p and Se 4p.", "The remaining notes are on the crystal's structure and ground state.", "r²SCAN leaves the 4f electron of trivalent Ce at the Fermi level, which can make an insulator a metal. A partly filled 4f shell has several states in r²SCAN, and a calculation can end in one that is up to 0.1 eV per atom above the lowest.", "Beside the open 4f shell of trivalent Ce, Eu or Yb, the gap in r²SCAN+rVV10 usually opens at the 4f levels, and was 4 to 8 times too narrow in our tests on five oxides.", "r²SCAN+rVV10 can choose the wrong magnetic order, or give one to a crystal that really has none."], "caution": "The crystal's structure or ground state is in some doubt; see the notes after the results.", "values": {"filled_shells": {"Rb 4p": {"electrons_per_atom": 6.0, "centre_eV": -11.82, "lower_mark_eV": -12.5, "upper_mark_eV": -11.5}, "Ce 5d": {"electrons_per_atom": 1.7, "centre_eV": null, "lower_mark_eV": null, "upper_mark_eV": -2.4}, "Ce 4f": {"electrons_per_atom": 1.2, "centre_eV": -0.26, "lower_mark_eV": -2.1, "upper_mark_eV": 0.0}, "Sc 3d": {"electrons_per_atom": 1.5, "centre_eV": null, "lower_mark_eV": null, "upper_mark_eV": -2.4}, "Se 4p": {"electrons_per_atom": 4.8, "centre_eV": -2.75, "lower_mark_eV": -3.7, "upper_mark_eV": -1.9}}, "shares_within_0.3_eV_of_the_valence_band_top_percent": {"Ce 4f": 99}, "shares_within_0.3_eV_of_the_conduction_band_bottom_percent": {"Ce 4f": 66, "Sc 3d": 15, "Ce 5d": 12, "Se 4p": 2, "the rest": 5}, "shares_of_the_highest_filled_state_percent": {"Ce 4f": 100}, "shares_of_the_lowest_empty_state_percent": {"Ce 5d": 46, "Sc 3d": 34, "Se 4p": 7, "the rest": 14}, "other_spins_edge_below_the_valence_band_top_eV": 1.5, "other_spins_edge_above_the_conduction_band_bottom_eV": 0.09, "top_and_bottom_have_opposite_spins": false}, "structure": {"cell": {"a": 8.594, "c": 23.644}, "sites": [["Rb", "3a", 0, 0, 0], ["Rb", "9e", 0.5, 0, 0], ["Ce", "9d", 0.5, 0, 0.5], ["Sc", "3b", 0, 0, 0.5], ["Se", "6c", 0, 0, 0.2354], ["Se", "18h", 0.1571, 0.8429, 0.5654]], "relaxed_in": "r²SCAN+rVV10", "starting_structure": "a calculated one from the Alexandria database"}, "ground_state": {"method": "r²SCAN+rVV10", "program": "our DFT code", "energy_above_hull_meV_per_atom": 21, "magnetic_order": "ferromagnetic", "kind_of_order_is_decided_in_this_method": false}, "notes_on_the_results": {"notes": ["Part of Ce 5d lies far down, among the s bands, which pull its lower mark down to −11.9 eV, and can pull its centre too, which comes out at −3.86 eV, so neither is given as a value.", "Part of Sc 3d lies far down, among the s bands, which pull its lower mark down to −7.7 eV, and can pull its centre too, which comes out at −3.00 eV, so neither is given as a value.", "The highest energy at which Rb 4p holds most of the states is −11.32 eV, and the next band begins 6.75 eV above that.", "The remaining notes are on the crystal's structure and ground state.", "The magnetic order is undecided, since the lowest states are too close to rank with confidence.", "The gap depends on the order: in r²SCAN+rVV10 and on the same k-points, another state, with opposed spins and no net moment, has a gap that is 0.05 eV wider."]}, "run_times": {"this_property": ["Our DFT code, r²SCAN+rVV10 single point with density of states (16 atoms, 4×4×4 k-mesh, 8×8×8 k-mesh for the density of states, spin-polarised): 2.2 min on 16 vCPUs (Intel Xeon)."]}}